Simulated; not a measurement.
{"formula": "La3CuAu", "space_group": "Cmcm", "property": "relaxed structure and formation energy", "method": {"name": "r²SCAN", "program": "our DFT code", "known_error": "On alloys and other crystals with few anions or none in our tests, it missed measured formation enthalpies by 0.05 eV per atom and volumes by 1.5% on average. Its competing phases and elements may have used any of our builds. Put on one zero, their energies agreed within 0.13 meV per atom in nine of ten, but about one magnetic run in fifty ended in another state."}, "notes": ["A learned potential took the relaxation's first steps, and DFT finished it. No distortion of lower symmetry was looked for, except any that an order of spins or orbitals brings, so the crystal may be unstable against one.", "The values with spin–orbit coupling rest on a further run, with no atom moved and the spins started along c. All the others leave it out. In our tests on six compounds, our DFT code and VASP differed by 0.01 eV per atom on average in the coupling's effect on the formation energy.", "The hull is built from a list of measured and predicted phases of these elements, in the same method. Most of those were relaxed by a learned potential and then loosely by DFT, which in a few left the potential's cell as it was.", "In our tests the cohesive energies of 22 transition metals missed by 0.4 eV per atom on average, and a compound carries its elements' errors in proportion.", "The states at the Fermi level are averaged over about 0.1 eV.", "A label such as La1 counts that element's sites, in the structure's order.", "The formation energy is relative to double hcp La, fcc Cu and fcc Au.", "Our list of phases has no other structure of this formula, so none was compared.", "r²SCAN can give a metal moments that are too large, or that the real one lacks, and can choose the wrong order."], "values": {"formation_energy_eV_per_atom": -0.38, "energy_above_hull_meV_per_atom": 64, "cohesive_energy_eV_per_atom": 4.2, "band_gap_eV": 0.0, "states_at_fermi_level_per_eV_per_atom": 0.86, "unenhanced_sommerfeld_coefficient_mJ_per_K2_per_mol_of_atoms": 2.03, "density_g_per_cm3": 7.92, "volume_Å3_per_atom": 28.38, "magnetic_order": "antiferromagnetic", "kind_of_order_is_decided_in_this_method": true, "net_moment_μB_per_formula_unit": 0.0, "formation_energy_with_spin_orbit_eV_per_atom": -0.391, "band_gap_with_spin_orbit_eV": 0.0, "states_at_fermi_level_with_spin_orbit_per_eV_per_atom": 0.84, "dimensions_of_bonding": 3, "is_polar": false, "nearest_neighbours_Å": {"La–Cu": 3.13, "La–Au": 3.18}, "neighbours": {"La1": "2 Cu at 3.15 Å, 2 Au at 3.20 Å and 9 La at 3.62 to 3.87 Å", "La2": "4 Au (2 at 3.22 and 2 at 3.25 Å), 4 Cu (2 at 3.28 and 2 at 3.30 Å) and 6 La (1 at 3.61, 1 at 3.62 and 4 at 3.76 Å)", "La3": "2 Cu at 3.13 Å, 2 Au at 3.18 Å and 9 La at 3.61 to 3.91 Å", "Cu": "8 La at 3.13 to 3.30 Å", "Au": "8 La at 3.18 to 3.25 Å [cube]"}, "shortest_distances_of_other_pairs_Å": {"Cu–Au": 3.76}, "lowest_mixture_of_other_formulas": [{"formula": "La2Au", "space_group": "Pnma", "share_of_atoms": 0.6, "formation_energy_eV_per_atom": -0.632, "structure_is_from": "the Materials Project"}, {"formula": "LaCu", "space_group": "Pnma", "share_of_atoms": 0.4, "formation_energy_eV_per_atom": -0.162, "structure_is_from": "the Materials Project"}], "energy_above_that_mixture_meV_per_atom": 64}, "structure": {"cell": {"a": 5.309, "b": 20.107, "c": 5.318}, "sites": [["La", "4c", 0, 0.0692, 0.25], ["La", "4c", 0, 0.2492, 0.25], ["La", "4c", 0, 0.4288, 0.25], ["Cu", "4c", 0, 0.8467, 0.25], ["Au", "4c", 0, 0.6583, 0.25]], "relaxed_in": "r²SCAN", "before_relaxation": {"source": "a calculated one from the Alexandria database", "space_group": "Cmcm", "cell": {"a": 5.314, "b": 19.932, "c": 5.326}, "sites": [["La", "4c", 0, 0.0667, 0.25], ["La", "4c", 0, 0.249, 0.25], ["La", "4c", 0, 0.4311, 0.25], ["Cu", "4c", 0, 0.8461, 0.25], ["Au", "4c", 0, 0.6583, 0.25]]}}, "run_times": {"relaxation_and_ground_state": ["The learned potential PET-MAD, first guess at the structure, which DFT may not use (10 atoms): 10 s on 4 vCPUs (Intel Xeon).", "Our DFT code, r²SCAN single point, 9 runs (10 atoms): from 17 s (160 k-points, light settings) to 2.6 min (160 k-points, spin-polarised, light settings) on 4 vCPUs, summing to 10 min.", "Our DFT code, r²SCAN single point, 17 runs (spin-polarised): from 16 s (10 atoms, 192 k-points, light settings) to 2.2 min (20 atoms, 96 k-points, light settings) on 16 vCPUs (AMD EPYC), summing to 18 min.", "Our DFT code, r²SCAN relaxation (10 atoms, 189 k-points, spin-polarised, 5 steps): 39 s on 16 vCPUs (AMD EPYC).", "Our DFT code, r²SCAN single point with band energies (20 atoms, 160 k-points, bands at 118 k-points, spin-polarised): 2.2 min on 16 vCPUs (AMD EPYC).", "Our DFT code, r²SCAN single point with density of states (20 atoms, 36 k-points, 288-point k-mesh for the density of states, spin-polarised): 48 s on 16 vCPUs (AMD EPYC).", "Our DFT code, r²SCAN+SOC single point with density of states (20 atoms, 36 k-points, 288-point k-mesh for the density of states): 5.0 min on 16 vCPUs (AMD EPYC).", "Together these used 7.7 vCPU-hours."]}}